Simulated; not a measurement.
{"formula": "AgVP2Se6", "space_group": "P1", "property": "lattice thermal conductivity", "of": {"temperature_K": 600}, "method": {"name": "the phonons' Boltzmann equation with three-phonon, four-phonon and isotope scattering but none by spins, and wave-like tunnelling between branches, on forces from r²SCAN+rVV10", "program": "The DFT code, phono3py 4.13 and FourPhonon 1.3, with our own scripts for the force constants", "known_error": "In our tests near 300 K, some in PBEsol, crystals that were too anharmonic for this method or had imaginary modes came out at 0.3 to 4 times the measured value."}, "notes": ["The forces are those of the ferromagnetic state that was calculated, at 0 K. Heat that the spins carry is left out, and so is their scattering of phonons. That scattering would lower the lattice's part, above all where the spins are disordered. In our test at 300 K, MnF₂, MnO and MnTe, and NiO and Fe₂O₃ with a U, came out at 0.7 to 1.4 times their measured conductivities, but Cr₂O₃ at 3.4 times.", "An element's sites are numbered in the order in which the structure lists them.", "Wavevectors q are in the reciprocal axes of the conventional cell.", "The remaining notes are on the crystal's structure and ground state.", "Without a U, the gap in r²SCAN+rVV10 of a compound with moments on an open d shell can be several times too narrow.", "r²SCAN+rVV10 can choose the wrong magnetic order, or give one to a crystal that really has none."], "caution": "Some of these results are doubtful; see the notes after them.", "structure": {"cell": {"a": 6.313, "b": 6.318, "c": 7.022, "alpha": 81.91, "beta": 73.29, "gamma": 60.95}, "sites": [["Ag", "1a", 0, 0, 0], ["V", "1a", 0.6994, 0.7005, 0.9998], ["P", "1a", 0.3044, 0.3454, 0.1645], ["P", "1a", 0.3992, 0.3553, 0.8364], ["Se", "1a", 0.08, 0.3854, 0.7493], ["Se", "1a", 0.3068, 0.9992, 0.2553], ["Se", "1a", 0.4654, 0.6709, 0.7554], ["Se", "1a", 0.5928, 0.3883, 0.2455], ["Se", "1a", 0.7404, 0.0046, 0.7371], ["Se", "1a", 0.9214, 0.657, 0.2596]], "relaxed_in": "r²SCAN+rVV10", "starting_structure": "a measured one from the Crystallography Open Database"}, "values": {"conductivity_W_per_m_K": null}, "ground_state": {"method": "r²SCAN+rVV10", "program": "dft", "energy_above_hull_meV_per_atom": 0, "magnetic_order": "ferromagnetic", "kind_of_order_is_decided_in_this_method": false}, "notes_on_the_results": {"notes": ["The conductivity isn't settled, since at 600 K the calculated widths of its phonons are on average 19.7% of their frequencies, counting none as over 100%, and we trust this perturbation theory only up to 8%. Without four-phonon scattering, whose calculated rates are unsure once they are so high, the mean width would be 11.0%. The fitted force constants give no imaginary phonon.", "Much of the heat would pass by tunnelling between modes, which this method overestimates in a crystal of weakly bound layers, chains or molecules. The solution itself came to 0.37 W/(m K), as a mean over directions. That and the figures below may be far off, and count as no values. In our tests, crystals that were too anharmonic mostly came out at 0.4 to 0.9 times their measured conductivities, but CuI at 4 times. The force constants were fitted to the forces in 70 randomly displaced supercells, with Born charges found by perturbation theory with PBEsol+U, on the crystal as relaxed in that, with a U of 2.4 eV on V.", "By direction, the solution came to 0.43 W/(m K) along a, 0.45 along b and 0.25 along c, and its principal values are 0.24, 0.43 and 0.45. The lowest lies 3° from the normal to a and b. The lowest isn't settled, since much of it is tunnelling between modes, which this method overestimates across weakly bound layers or chains.", "The heat capacity is 1.72 MJ/(m³ K). In displacements as large as classical thermal motion's, the cubic forces are 25% of the harmonic ones. The strongest bonds set that figure, which says little of a loosely held atom. Over all the modes, most of which carry little heat, the phonons' widths are on average 19.7% of their frequencies, and would be 11.0% without four-phonon scattering. Four-phonon collisions make 39% of the scattering of those that carry the heat.", "Half of the heat is carried by phonons below 23 cm⁻¹, and nine tenths below 104, in a spectrum that reaches 495 and whose widest gap runs from 314 to 418. Half is carried by free paths of over 10 nm, in modes that hold 0.20% of the heat capacity. Half is carried by phonons that are faster than 1.7 km/s, and half by those that live longer than 4.3 ps. These medians follow whichever modes still carry the heat, so more scattering can raise them.", "By frequency, in steps of 20 cm⁻¹ from zero, the shares of the heat are 43, 33, 3, 7, 3, 2, 3 and 1%, with 4% above 160. By branch, counted from the lowest at each wavevector, the first 6 carry 26, 28, 24, 1, 3 and 5%, and the other 24 together 14%.", "These are the 8 modes with the largest shares of the heat on this mesh of 1,089 wavevectors, each with its number of equivalent wavevectors, its frequency, speed and lifetime, and their joint share: branch 3 at q = (0, 0, 1/9), ×2, 14 cm⁻¹, 2.5 km/s, 22 ps, 4.4%; branch 2 at q = (0, 0, 1/9), ×2, 8 cm⁻¹, 1.3 km/s, 62 ps, 3.6%; branch 2 at q = (1/11, 1/11, 0), ×2, 13 cm⁻¹, 2.2 km/s, 21 ps, 3.4%; branch 3 at q = (0, 1/11, −1/9), ×2, 25 cm⁻¹, 3.8 km/s, 6.7 ps, 2.6%; branch 1 at q = (1/11, 1/11, 1/9), ×2, 12 cm⁻¹, 2.0 km/s, 22 ps, 2.6%; branch 1 at q = (0, 0, 1/9), ×2, 6 cm⁻¹, 1.1 km/s, 60 ps, 2.6%; branch 3 at q = (0, 1/11, 1/9), ×2, 25 cm⁻¹, 3.8 km/s, 6.3 ps, 2.5%; branch 3 at q = (0, 1/11, 0), ×2, 23 cm⁻¹, 4.1 km/s, 4.5 ps, 2.4%. The modes nearest Γ also stand for the longer waves that the mesh misses, so their shares, and those of the lowest frequencies, depend on the mesh. The four-phonon rates are sampled at random, so the lifetime and share of a mode that is scattered mostly that way can be far off.", "It would be 42% higher without four-phonon scattering, the same with one isotope of each element, and the same by relaxation times. Tunnelling between modes gives 52% of it, or 0.19 W/(m K), which is left out of the shares of the heat above. Our own correction for the longest sound waves, which phono3py's mesh samples poorly, gives 10% of the conductivity. In grains of 100 nm, whose walls scatter every phonon, it is 0.34 W/(m K), or 92% as much. Of the heat in those grains, tunnelling aside, half is carried below 24 cm⁻¹ and nine tenths below 118, and the lowest three branches carry 73%. Tunnelling isn't calculated again for the mean values without four-phonon scattering, with one isotope of each element and in grains, but is held at 0.19 W/(m K).", "By the fitted force constants, the lowest optical mode at Γ is 42 cm⁻¹, moving the atoms mostly along c, with 67% of its kinetic energy on Ag and 27% on Se; and the lowest mode of the waves that double the cell, at q = (0, 0, 1/2), is 19 cm⁻¹, with 64% of its kinetic energy on Se (11% on Se1 and 11% on Se5) and 21% on Ag. Under 40 cm⁻¹ the fit can be off by tens of cm⁻¹, and can hide a weak instability.", "At 600 K its phonons are strongly damped. Heat then also shifts their frequencies, which is left out, and can change the value by a third or more.", "A separate calculation of its harmonic spectrum, by frozen waves, found no imaginary mode at its own wavevectors.", "The remaining notes are on the crystal's structure and ground state.", "The crystal's relaxation began in space group C2 with 10 atoms in the primitive cell, and didn't keep that symmetry.", "The magnetic order is undecided, since an order that lay near or below parallel spins in rougher runs has no final run on this structure."]}, "run_times": {"this_property": ["Drawing of randomly displaced supercells: 5 s on 4 vCPUs (AMD EPYC).", "r²SCAN+rVV10 single point, 72 runs (spin-polarised): from 1.9 min (120 atoms, 3 k-points) to 16 min (200 atoms, 3 k-points) on 16 vCPUs, summing to 5.8 h.", "r²SCAN+rVV10 single point, 2 runs (200 atoms, 8 k-points, spin-polarised): 11 to 15 min each on 32 vCPUs (Intel Xeon).", "PBEsol+U single point, 4 runs (spin-polarised): from 22 s (10 atoms, 180 k-points) to 2.5 min (40 atoms, 72 k-points) on 16 vCPUs (AMD EPYC), summing to 3.9 min.", "PBEsol+U search for the lowest filling of the orbitals (40 atoms, 6 k-points, spin-polarised, light settings): 2.2 min on 16 vCPUs (AMD EPYC).", "PBEsol+U relaxation, 2 runs (40 atoms, spin-polarised): 2.5 min (48 k-points, 2 steps) and 3.6 min (24 k-points, 9 steps) on 16 vCPUs (AMD EPYC).", "PBEsol+U single point with band energies, 3 runs (10 atoms, 180 k-points, spin-polarised): from 23 s (bands at 15 k-points) to 55 s (bands at 316 k-points) on 16 vCPUs (AMD EPYC), summing to 1.8 min.", "PBEsol+U DFPT permittivity and Born charges with their ground state (10 atoms, 180 k-points, 800-point k-mesh for the field's response in a reduced basis, spin-polarised): 33 min on 32 vCPUs (AMD EPYC).", "phono3py and FourPhonon, phonon Boltzmann transport with three-phonon scattering and randomly sampled four-phonon processes, after a fit of force constants to given forces (10 atoms, 1,089 three-phonon q-points): 22 min on 16 vCPUs (AMD EPYC).", "Together these used 135 vCPU-hours."]}}